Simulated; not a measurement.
{"formula": "Pd5P", "space_group": "C2/m", "property": "plasma frequency and Fermi velocity", "method": {"name": "r²SCAN", "program": "The DFT code and BoltzTraP2 26.3.1", "known_error": "In our tests on 28 metals, its plasma frequencies missed the measured ones by 13% in the median and were mostly too high, most of all in the magnets Fe and FeSn, at 1.7 and 2.6 times the measured."}, "notes": ["BoltzTraP2 interpolated the bands from 927 irreducible k-points. The sums over the Fermi surface are at 300 K, without spin–orbit coupling. The plasma frequency is Drude's, unscreened. All electrons are taken to have one mean free path λ, which isn't calculated. Correlations that make electrons heavier are left out."], "values": {"plasma_frequency_eV": 4.33, "rms_fermi_velocity_1e5_m_per_s": 4.82, "resistivity_times_mean_free_path_1e-16_ohm_m2": 13.4, "lowest_plasma_frequency_eV": 4.17, "highest_plasma_frequency_eV": 4.62, "resistivity_times_mean_free_path_along_best_axis_1e-16_ohm_m2": 12.1, "resistivity_times_mean_free_path_along_worst_axis_1e-16_ohm_m2": 14.2}, "structure": {"cell": {"a": 5.481, "b": 8.757, "c": 8.071, "beta": 112.75}, "sites": [["Pd", "4g", 0, 0.1666, 0], ["Pd", "4i", 0.2196, 0, 0.4593], ["Pd", "4i", 0.3005, 0, 0.8337], ["Pd", "8j", 0.0295, 0.2686, 0.6792], ["P", "4i", 0.3064, 0, 0.2021]], "relaxed_in": "r²SCAN", "starting_structure": "a calculated one, made by putting other elements into a structure from the Materials Project or the Crystallography Open Database and relaxing it with the learned potential PET-OMat"}, "ground_state": {"method": "r²SCAN", "program": "dft", "energy_above_hull_meV_per_atom": 26, "magnetic_order": "none"}, "notes_on_the_results": {"notes": ["The plasma frequency is 4.62 eV at 17° from the normal to the ab plane, 4.19 at 17° from a and 4.17 along b, with a root mean square of 4.33. On their own k-mesh, these sums have 0.46 states per eV and atom at the Fermi level.", "The resistivity times λ is 12.1 × 10⁻¹⁶ Ω m² at 16° from the normal to the ab plane, 13.9 at 16° from a and 14.2 along b, with a harmonic mean of 13.4."]}, "run_times": {"this_property": ["r²SCAN single point with band energies, 6 runs (12 atoms, 294 k-points): from 16 s (bands at 125 k-points) to 30 s (bands at 320 k-points) on 16 vCPUs (AMD EPYC), summing to 2.2 min.", "BoltzTraP2, band interpolation and Boltzmann transport, 3 runs (12 atoms, 7 bands): from 6 s (125 irreducible k-points) to 8 s (927 irreducible k-points) on 4 vCPUs (Intel Xeon), summing to 20 s.", "Together these used 37 vCPU-minutes."]}}